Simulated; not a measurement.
{"formula": "Nb5Ge3", "space_group": "I4/mcm", "property": "a calculation that gave no result", "of": {"calculation": "a search for hops in a learned potential", "settings": {"ion": "Nb", "by": "vacancy"}}, "method": {"name": "a search for hops in a learned potential, for the crystal as relaxed in r²SCAN", "program": "UPET 0.3.1, and the DFT code"}, "structure": {"cell": {"a": 6.685, "c": 12.029}, "sites": [["Nb", "4c", 0, 0, 0], ["Nb", "16l", 0.1633, 0.6633, 0.1521], ["Ge", "4a", 0, 0, 0.25], ["Ge", "8h", 0.3656, 0.8656, 0]], "relaxed_in": "r²SCAN", "starting_structure": "a calculated one from the Materials Project"}, "ground_state": {"method": "r²SCAN", "program": "dft", "energy_above_hull_meV_per_atom": 0, "magnetic_order": "none"}, "notes_on_the_results": {"notes": ["No barrier is given for Nb by vacancies, since the lowest path that was found between Nb's own sites needs a hop of 3.09 Å, while Ge's lie 2.60 Å from them, so that a cycle of jumps through those, which isn't tried, may be lower. So DFT had no sound path to calculate. The search ran in the learned potential PET-MAD, in a supercell of 64 atoms that repeats every 9.5 Å, with the crystal's lattice held. The vacancy and its saddles were then relaxed again in a cell of 256 atoms (18.0 Å), whose energies are given. The vacancy is lowest at Nb1. It is 0.66 eV higher at Nb2. Energies are counted from the vacancy's lowest form. The vacancy's lowest hops are one from Nb2 to Nb2, of 2.87 Å, with its saddle at 2.27 eV; one from Nb2 to Nb2, of 3.09 Å along ⟨110⟩, at 2.97 eV; one from Nb2 to Nb2, of 3.21 Å in the bc plane, at 3.19 eV; one from Nb1 to Nb2, of 3.10 Å along ⟨211⟩, at 3.65 eV. Of 6 candidate hops, 4 were followed to a saddle. As the potential relaxes them, without DFT, the hops that it followed to a saddle cross the crystal along ⟨110⟩ at 2.97 eV, which fails a check and may be far off. That figure doesn't count as a value. Every barrier, place, length and energy here, but the perfect crystal's, comes from structures that the learned potential relaxed and DFT didn't. Within one search, any second potential only recalculates the energies, with no atom moved, and its figures aren't given here."]}, "run_times": {"this_calculation": ["The learned potential PET-MAD, relaxations and nudged elastic bands for a vacancy's hops, then single points of the smaller cell in PET-OMat (63 atoms, at least 4 paths, minima and saddles relaxed again with 255 atoms): 2.4 min on 16 vCPUs (AMD EPYC)."]}}